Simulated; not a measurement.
{"step": "PtCl2(CO)2* + Si* → PtCl(CO)2* + SiCl*", "face": "PtSi(011)", "about": "Part of a network of reactions for the thermal atomic layer deposition of PtSi on itself. The slab was cut from the crystal at rev-vdW-DF2's lattice (a = 5.657, b = 3.626, c = 5.967 Å), and is 8.2 Å thick, with its lowest 50% of atoms held and Si outermost. In rev-vdW-DF2 it had the lowest surface energy of 37 endings of 9 low-index faces that aren't polar, each in its smallest cell, at chemical potentials midway between those of the film's equilibria with its two neighbouring solids. In rev-vdW-DF2's tests of this slab with Cl, CO and an adatom, a finer k-mesh than the energies' moved an energy of adsorption by up to 0.02 eV (1.4%), and more held layers by 0.11 eV (9.7%), where the percentages are of those energies' mean size.", "method": "Plane-wave PAW DFT in our DFT code. rev-vdW-DF2 made the structures and vibrations, from starts that learned potentials proposed, and r²SCAN+rVV10, optB88-vdW and RPBE are single points on those structures. optB88-vdW is close kin to rev-vdW-DF2, so their agreement shows little, and RPBE has no dispersion, so it binds large fragments too weakly. A star marks what is adsorbed. Each fragment is alone in its cell on a clean face, where a film that grows is crowded and rough. Energies are electronic, with no zero-point energy unless they say so. The slab is Pt48Si48, with its lowest 48 atoms held, in a cell of 1.58 nm² by 27.5 Å, with a dipole correction. Its k-mesh is 2×2 shifted for structures and 2×2 shifted for energies, which are extrapolated from a Gaussian smearing of 0.2 eV. Each energy had a search for lower electronic states. rev-vdW-DF2's also tested for a magnet, and the other methods have spin only where it found one. Wavenumbers are with the slab held still, so by the reduced mass the stretch of a bond to one of its atoms is too low, by up to about half where that atom is much the lighter. Reactants and products are each at their lowest found, and apart, from runs that aren't among those timed here. For a metal complex that any cycle doses, a whole silane, H2, O2, O3 and N2O, that is only among the forms in which it lands from the gas. Atoms count as bonded within 1.22 times the sum of their covalent radii plus 0.1 Å, and hollows of different stacking aren't told apart.", "search": "The learned potential PET-MAD began 36 scans and 80 guesses with the bonds half made, and refined the lowest, which it also tried at 24 other places. Another learned potential climbed from 32 copies of the lowest tops. DFT tried 4 of the lowest paths, and a lower one may exist. Moves between sites and conformers are taken to be faster than the step. One calculator jumped between all these structures, which is the likely cause of any warning on its trajectory's energy.", "known_errors": ["Against 15 barriers of small molecules on Ru, Rh, Ir and NiAl, derived from measurements (three are those of functionals that match molecular beams, one of them RPBE), the mean absolute error was 0.41 eV (46% of the mean size) in rev-vdW-DF2, 0.50 (55%) in r²SCAN+rVV10, 0.35 (39%) in optB88-vdW and 0.16 (18%) in RPBE. On average rev-vdW-DF2 put the 7 from the gas 0.56 eV (77%) too low, the 5 splittings on the surface 0.29 eV (31%) too low and the 3 recombinations 0.28 eV (22%) too high. In rev-vdW-DF2, 29 differences between them of over 0.2 eV (0.87 on average) were 58% off, and 86% had the right sign. So rev-vdW-DF2 missed our pass mark (0.2 eV and 25%, with differences under 50% off and 85% right in sign). RPBE met it. Trends between faces are barely tested. No measured case had a halogen, a precursor or a large ligand, or was on Mo or a silicide.", "In all 26 whole reactions that were checked against tabulated enthalpies (of metal halides, carbonyls and RuO₄), all four methods put the way from the gaseous precursor to the film too far uphill, by a mean 1.6 to 1.9 eV a molecule (47% to 57% of the mean size). Their spread doesn't show this error, and how it's shared among the steps is unknown.", "A random 162 steps were searched again on PET-MAD alone, about three times as hard and from another seed. In rev-vdW-DF2 its top was over 0.1 eV lower (about 14% of a typical barrier) in 24, and that much higher in 11. Only 10 of the lower ones were converged saddles that lead to the products, and those were at most 0.5 eV lower.", "As a test of the program alone, VASP made r²SCAN+rVV10 single points on the same structures for 1099 steps of smaller fragments without spin. Its barriers differed from our DFT code's by a mean 0.004 eV (0.6% of their mean size), and by at most 0.03."], "outcome": "The top is a saddle that was converged on DFT's forces, with a negative curvature along its mode. DFT relaxations from its two sides gave the structures before and after it. Those could stop at 0.05 eV/Å, so either may be a shelf and no true minimum.", "top_above_the_reactants_eV": {"r²SCAN+rVV10": 0.04, "RPBE": 0.32}, "reaction_energy_eV": {"rev-vdW-DF2": -0.99, "r²SCAN+rVV10": -1.0, "optB88-vdW": -1.03, "RPBE": -1.36, "range": "0.37 eV, 34% of their mean size (0.04 eV without RPBE)", "signs": "agree"}, "rates": {"about": "By transition-state theory, at kT/h over the highest in free energy of the top and the two sides, with no tunnelling, diffusion or count of equivalent paths. Where two fragments meet, a constant is per site, and is to be multiplied by both coverages. The adsorbate's atoms vibrate harmonically on a rigid slab, with imaginary modes and those under 50 cm⁻¹ raised to that, which understates the entropy of what is loosely bound.", "°C": [200, 300, 400], "forward": {"rev-vdW-DF2_zero_point_change_to_the_top_eV": 0.0, "rev-vdW-DF2_prefactor_over_the_top_at_300_°C_per_s": "9.7e+10", "log10_rate_constant_per_s": {"rev-vdW-DF2": [10.7, 10.7, 10.7], "r²SCAN+rVV10": [10.6, 10.6, 10.7], "optB88-vdW": [10.7, 10.7, 10.7], "RPBE": [7.6, 8.1, 8.5], "range": [3.1, 2.6, 2.2], "range_without_RPBE": [0.1, 0.1, 0.0]}}, "backward": {"rev-vdW-DF2_zero_point_change_to_the_top_eV": 0.0, "rev-vdW-DF2_prefactor_over_the_top_at_300_°C_per_s": "1.5e+11", "log10_rate_constant_per_s": {"rev-vdW-DF2": [0.4, 2.3, 3.6], "r²SCAN+rVV10": [0.2, 2.1, 3.4], "optB88-vdW": [-0.1, 1.9, 3.3], "RPBE": [-6.7, -3.6, -1.4], "range": [7.1, 5.9, 5.0], "range_without_RPBE": [0.5, 0.4, 0.3]}}}, "in_rev-vdW-DF2": {"apart": {"PtCl2(CO)2*": "Pt to 1 Pt and 1 Si; C to 1 Si; Cl to 1 Pt (×2)", "Si*": "Si to 1 Pt and 2 Si", "PtCl(CO)2*": "Pt to 1 Pt; C to 1 Si (×2); Cl to 1 Si", "SiCl*": "Si to 2 Pt and 1 Si"}, "along_the_path": {"before": {"eV_against_the_top_on_the_structures_mesh": 0.0, "parting_Pt1–Cl6_Å": 2.37, "forming_Cl6–Si8_Å": 3.12, "bonded": "C to 1 Pt and 1 Si; O to 1 Si; Cl to 1 Si; Si to 2 Pt and 1 Si"}, "top": {"eV_against_the_top_on_the_structures_mesh": 0.0, "parting_Pt1–Cl6_Å": 2.37, "forming_Cl6–Si8_Å": 3.01, "bonded": "C to 1 Pt and 1 Si; O to 1 Si; Cl to 1 Si; Si to 2 Pt and 1 Si"}, "after": {"eV_against_the_top_on_the_structures_mesh": -0.72, "parting_Pt1–Cl6_Å": 4.03, "forming_Cl6–Si8_Å": 2.08, "bonded": "Pt to 1 Pt; C to 1 Pt and 2 Si; O to 1 Si; Cl to 1 Si; Si to 2 Pt and 1 Si"}}, "at_the_top": {"bonds_to_the_slab_Å": {"C2–Si(s)": [1.96], "C2–Pt(s)": [2.32], "O3–Si(s)": [1.73], "Cl7–Si(s)": [2.17], "Si8–Pt(s)": [2.45, 2.51], "Si8–Si(s)": [2.53]}, "own_bonds_Å": {"Pt1–C2": 2.0, "C2–O3": 1.37, "Pt1–C4": 1.86, "C4–O5": 1.15, "Pt1–Cl6": 2.37, "Pt1–Cl7": 2.59}, "bader_charge_e": -1.4, "bader_charges_e": {"Pt1": 0.47, "C2": -0.08, "O3": -1.28, "C4": 1.04, "O5": -1.09, "Cl6": -0.48, "Cl7": -0.62, "Si8": 0.65}, "work_function_eV": {"clean": 5.07, "with_it": 5.05}, "d_band_centre_of_the_bonded_atoms_when_clean_eV": -3.36, "largest_move_of_a_slab_atom_Å": 0.32, "wavenumbers_cm-1": "19 49 62 72 76 92 105 132 144 172 222 251 256 259 266 332 406 410 475 501 572 738 993 2040", "structure_Å": "Pt1 0.00 0.00 1.85; C2 -1.83 0.35 1.12; O3 -2.80 -0.55 1.46; C4 0.26 1.74 2.44; O5 0.41 2.76 2.95; Cl6 -0.33 -2.34 1.91; Cl7 2.51 -0.60 2.06; Si8 -2.03 -4.62 0.92; Pt(s) -1.37 -0.02 -1.12; Si(s) -2.27 1.97 0.11; Si(s) -3.40 -1.15 -0.05; Si(s) 2.70 -0.83 -0.09; Pt(s) -0.79 -4.46 -1.26; Pt(s) -3.55 -3.53 -0.65; Si(s) -1.06 -6.78 0.02"}}, "doubts": ["Some of these results are doubtful; see the notes after them."], "notes_on_the_results": {"doubts": ["PtCl2(CO)2* has a pose 0.34 eV lower in rev-vdW-DF2 that counts as broken, though its Pt–Cl distance is only 2.81 Å, so its energy depends on where a bond is taken to end.", "PtCl(CO)2* is 0.20 eV higher in rev-vdW-DF2 in the lowest pose found with no bond past the usual limit.", "On a rigid slab the saddle has no imaginary mode, so its lowest one is left out of the rates."]}, "run_times": ["a search for a fragment's poses with the learned potential PET-MAD (103 atoms): 3,797 s on 16 vCPUs (Intel Xeon).", "a search for a step's saddles with the learned potential PET-MAD (104 atoms): 4,096 s on 16 vCPUs (Intel Xeon).", "rev-vdW-DF2 search for a saddle and its ends in our DFT code, with the learned potential PET-MAD choosing the steps, 3 runs (104 atoms): 536 to 5,820 s each on 16 vCPUs (AMD EPYC, Intel Xeon).", "rev-vdW-DF2 relaxation of a slab in our DFT code (96 atoms): 43 s on 16 vCPUs (AMD EPYC).", "rev-vdW-DF2 single point on a slab in our DFT code, with a search for lower electronic states, 3 runs (96 to 104 atoms): 36 to 537 s each on 16 vCPUs (AMD EPYC, Intel Xeon).", "r²SCAN+rVV10 single point on a slab in our DFT code, with a search for lower electronic states, 2 runs (96 to 104 atoms): 139 to 527 s each on 16 vCPUs (AMD EPYC, Intel Xeon).", "optB88-vdW single point on a slab in our DFT code, with a search for lower electronic states, 2 runs (96 to 104 atoms): 39 to 180 s each on 16 vCPUs (AMD EPYC, Intel Xeon).", "RPBE single point on a slab in our DFT code, with a search for lower electronic states, 2 runs (96 to 104 atoms): 25 to 36 s each on 16 vCPUs (AMD EPYC).", "searches for saddles and their ends with a learned potential, and not DFT (104 atoms): 30 s on one shared H100.", "rev-vdW-DF2 force constants of an adsorbate by finite differences in our DFT code, 2 runs (104 atoms): 667 to 1,196 s each on 16 vCPUs (AMD EPYC, Intel Xeon)."]}